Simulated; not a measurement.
{"formula": "Ag3Zn2Ga2", "space_group": "C2/m", "property": "orbital make-up of the electronic states", "method": {"name": "r²SCAN, with Löwdin's projections of the states", "program": "our DFT code", "known_error": "In our tests on 61 crystals, our DFT code and VASP agreed within 0.05 eV on a centre and 1 point on a share nine times in ten, but another choice of orbitals often changes a share by 10 to 60% of itself, and typically moves a centre by 0.1 eV, or by 0.3 for an early metal's d and 0.7 for a metal's p."}, "notes": ["Our DFT code projects the states on free atoms' orbitals, made orthogonal by Löwdin's method, and our own script averages over energy, so counts and shares are approximate.", "A shell's centre is the mean energy of the middle 80% of its filled states, over all its element's atoms, and its marks are the means around their 10% and 90% points. Its count includes its share of the bonds, so a formally empty shell has one too.", "In our tests against measurement (in arXiv:1505.05245 and arXiv:2007.11150), r²SCAN put the d states of Zn and Cd 1.6 to 3.2 eV too high.", "Energies are from the Fermi level, and states are counted down to −12 eV, or −17 for Zn 3d, Ga 4s and Ga 4p. A shell may have gaps between its marks, so its centre is a mean and needn't be a level. Weight in a distant band can pull a mark far out, and the centre too.", "Densities of states are of both spins, and are converged to about 5%, except beside narrow peaks and in dips. Those at the Fermi level are averaged over about 0.1 eV, so beside a steep edge they take in its tail."], "caution": "Some of these results are doubtful; see the notes after them.", "structure": {"cell": {"a": 11.868, "b": 3.082, "c": 6.722, "beta": 112.17}, "sites": [["Ag", "2a", 0, 0, 0], ["Ag", "4i", 0.2778, 0, 0.847], ["Zn", "4i", 0.4317, 0, 0.2855], ["Ga", "4i", 0.1387, 0, 0.4269]], "relaxed_in": "r²SCAN", "starting_structure": "a calculated one from the Alexandria database"}, "values": {"filled_shells": {"Ag 4d": {"electrons_per_atom": 9.8, "centre_eV": -5.32, "lower_mark_eV": -6.6, "upper_mark_eV": -4.0}, "Zn 3d": {"electrons_per_atom": 10.0, "centre_eV": -7.78, "lower_mark_eV": -8.1, "upper_mark_eV": -7.2}, "Ga 4s": {"electrons_per_atom": 1.4, "centre_eV": -6.12, "lower_mark_eV": -10.0, "upper_mark_eV": -1.4}, "Ga 4p": {"electrons_per_atom": 2.6, "centre_eV": -3.95, "lower_mark_eV": -8.4, "upper_mark_eV": -0.7}}, "states_at_the_fermi_level_per_eV_per_atom": 0.29, "mean_states_per_eV_per_atom_in_ranges_from_the_fermi_level": {"−1.5 to 0 eV": 0.28, "−0.3 to 0 eV": 0.3, "0 to 0.3 eV": 0.28, "0 to 1.5 eV": 0.26}, "shares_at_the_fermi_level_percent": {"Ga 4p": 40, "Ga 4s": 9, "Ag 4d": 7, "Zn 3d": 1, "the rest": 43}, "states_at_the_fermi_level_per_eV_per_atom_of_its_element": {"Ag 4d": 0.049, "Zn 3d": 0.009, "Ga 4s": 0.092, "Ga 4p": 0.41}}, "ground_state": {"method": "r²SCAN", "program": "our DFT code", "energy_above_hull_meV_per_atom": 51, "magnetic_order": "none"}, "notes_on_the_results": {"notes": ["Within 1.5 eV of the Fermi level the density of states, per eV and atom and averaged over about 0.1 eV, is highest (0.31) at the upper end of that range. Within 1.5 eV of the Fermi level it is lowest (0.22) at +0.55 eV.", "The rest of the states lies in shells that aren't named, such as most elements' outer s, or in no orbital, as between the atoms. At the Fermi level it is so large that the named shells are a poor description. Most metals' empty p shells aren't projected on, so their neighbours' counts and shares take in part of that weight."]}, "run_times": {"this_property": ["Our DFT code, r²SCAN single point with density of states (7 atoms, 864 k-points, 5,324-point k-mesh for the density of states): 49 s on 16 vCPUs (AMD EPYC)."]}}